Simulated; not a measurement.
{"material": "amorphous B₆₁H₂₃N₁₆ at 2.078 g/cm³", "nominal_atomic_percent": {"B": 61.0, "H": 23.0, "N": 16.0}, "how_its_cells_were_made": "Learned potentials (NEPs) cooled 6 melts of about 119 atoms (starting temperature 3000 to 3200 K) at 6.5 to 7.1 K/ps, at the stated density. Of several coolings of each, the amorphous one of lowest energy was annealed by the learned potential PET-MAD. The amorphous ones were 4 from NEP89. VASP, in r²SCAN+rVV10 without spin, then relaxed each glass's atoms at 0 K. Springs hindered gas molecules from forming while it was hot. The density is an input. So fast a quench leaves far more dangling bonds than a real film has, and the composition may really crystallise or unmix.", "cell": "Number 1 of 3. One cell's values scatter about the glass's.", "atoms_in_the_cell": {"B": 72, "H": 27, "N": 19}, "structure": {"method": "A learned potential's quench, last relaxed in r²SCAN+rVV10 by our DFT code.", "cubic_cell_side_angstrom": 9.496, "positions_angstrom": {"B": [[1.5, 4.29, 1.58], [6.46, 5.8, 4.76], [4.85, 0.3, 4.86], [7.83, 6.18, 5.69], [7.55, 7.98, 2.97], [1.48, 1.53, 5.86], [4.03, 3.53, 1.89], [6.21, 8.11, 7.16], [3.07, 4.48, 6.83], [5.17, 3.66, 0.58], [6.15, 7.96, 4.13], [9.22, 6.54, 4.66], [3.44, 8.54, 4.67], [3.98, 2.42, 0.59], [4.64, 3.04, 4.96], [9.08, 8.04, 3.88], [9.36, 0.29, 7.02], [3.91, 4.66, 4.45], [5.65, 3.31, 6.28], [2.59, 5.2, 5.33], [5.67, 4.11, 2.18], [6.72, 1.49, 3.0], [0.2, 0.39, 0.0], [6.9, 2.6, 1.54], [5.09, 6.57, 0.8], [4.66, 0.9, 0.95], [1.07, 5.84, 9.29], [8.65, 4.28, 0.53], [7.94, 5.46, 4.07], [6.37, 7.14, 5.75], [6.71, 8.72, 5.6], [3.4, 6.04, 0.52], [1.75, 7.94, 0.61], [6.5, 3.1, 3.24], [4.83, 5.31, 9.18], [4.83, 4.57, 6.96], [7.73, 3.83, 4.11], [1.72, 2.45, 3.5], [5.16, 0.57, 2.57], [2.94, 3.5, 5.36], [3.53, 7.52, 6.33], [4.27, 4.9, 2.92], [6.09, 5.11, 0.81], [3.85, 9.28, 6.22], [5.55, 0.12, 6.55], [9.35, 5.21, 7.25], [4.66, 8.66, 3.5], [6.36, 0.92, 1.32], [5.1, 6.79, 6.96], [4.02, 2.96, 6.64], [5.38, 4.66, 5.3], [0.36, 3.58, 5.58], [3.4, 8.02, 2.52], [6.78, 6.49, 3.21], [8.6, 7.9, 5.64], [7.73, 8.99, 4.37], [0.03, 2.35, 1.57], [2.98, 4.97, 1.82], [5.73, 2.1, 0.18], [1.02, 5.67, 5.23], [1.79, 0.53, 1.97], [3.96, 6.44, 2.12], [5.15, 1.82, 3.81], [2.73, 0.98, 6.82], [8.57, 6.62, 3.0], [4.57, 8.39, 7.49], [7.01, 5.38, 8.0], [4.02, 5.72, 5.91], [8.66, 1.66, 4.9], [5.63, 5.84, 2.28], [0.07, 7.64, 8.09], [3.86, 1.81, 2.37]], "H": [[9.19, 8.04, 0.66], [3.71, 1.96, 7.34], [4.18, 8.56, 8.57], [8.65, 0.73, 3.12], [6.2, 1.92, 8.61], [0.48, 8.72, 3.5], [7.47, 8.54, 1.95], [6.69, 2.86, 6.61], [2.28, 8.64, 4.41], [8.82, 3.28, 7.25], [9.2, 6.35, 2.03], [5.85, 1.11, 7.09], [2.51, 0.7, 7.97], [0.79, 5.8, 6.43], [0.46, 4.61, 4.84], [2.38, 4.56, 7.79], [7.82, 6.14, 0.23], [7.01, 8.0, 8.03], [5.57, 7.59, 0.43], [0.08, 1.99, 8.2], [3.62, 4.92, 9.17], [4.2, 9.49, 0.37], [3.02, 2.43, 9.38], [0.14, 3.8, 3.05], [7.1, 0.2, 0.75], [2.44, 7.36, 6.79], [1.94, 5.28, 2.53]], "N": [[0.56, 1.07, 1.25], [9.38, 0.99, 8.28], [0.84, 3.23, 2.55], [8.31, 3.03, 1.11], [0.2, 3.76, 7.07], [7.92, 5.48, 6.99], [9.21, 8.37, 6.93], [8.64, 3.04, 4.88], [0.58, 4.7, 0.55], [1.66, 2.75, 4.96], [0.24, 6.26, 8.26], [7.47, 5.19, 0.03], [5.52, 5.57, 7.89], [7.93, 0.9, 3.83], [0.37, 8.4, 9.46], [2.31, 8.69, 1.71], [2.45, 1.4, 2.89], [0.13, 1.04, 5.8], [2.19, 6.72, 0.09]]}}, "density": {"method": "It's an input.", "g_per_cm3": 2.08}, "pressure": {"method": "The static pressure at that density, in r²SCAN+rVV10 by our DFT code.", "known_error": "It was within 1.5 GPa of VASP's in 19 films. It depends on the quench, and isn't a prediction of a deposited film's stress.", "gpa": 6.0}, "thermal_conductivity": {"method": "Calculated by the harmonic theory of Allen and Feldman, in r²SCAN+rVV10 without spin, by our plane-wave PAW DFT code. That relaxed the cell's atoms again at its volume, to 0.003 eV/Å, and found its force constants by perturbation theory, at 500 eV and the k-point (¼, ¼, ¼). They were interpolated to 4×4×4 wavevectors, with the long-ranged forces of the Born charges. A mode's diffusivity sums its couplings to the others by the heat flux, and we gave that sum's delta function a Gaussian's standard deviation of 2.2 meV, which is four spacings of the lower half of the modes. The modes have Bose–Einstein statistics, and the structure is frozen at every temperature. Anharmonicity, the long free paths of sound waves, any electrons' heat and a film's interfaces are left out.", "known_error": "It failed its check, and can read far too low. For 17 films of silicon nitride, silicon and carbon at room temperature, it gave a median 0.7 of the measured value, and 0.4 to 1.0 for eight in ten. It told them apart no better than one constant does. Hydrogenated silicon came out at a third of the measured value, and a bulk diamond-like carbon at under a tenth. Three carbon films read 0.8 to 1.5 at room temperature, and 0.4 to 0.9 at 100 K.", "cautions": ["Some of these results are doubtful; see the notes after them."], "at_300_k_w_per_m_k": 1.19, "along_x_y_and_z_at_300_k_w_per_m_k": [1.22, 1.31, 1.06], "by_temperature_w_per_m_k": {"100 K": 0.382, "150 K": 0.625, "200 K": 0.846, "250 K": 1.04, "300 K": 1.19, "400 K": 1.42, "500 K": 1.57, "600 K": 1.67}, "notes_on_the_results": {"cautions": ["In this cell, halving or doubling the Gaussian changes the value at 100 K by 24%."]}}, "dielectric_response": {"method": "Perturbation theory in r²SCAN+rVV10 by our DFT code, on a shifted 2×2×2 mesh, with the ions' part from the harmonic modes at Γ. One soft mode can dominate that part in a cell.", "known_error": "These weren't checked against measurements, and defect levels in a quenched cell's gap can inflate them. In 16 cells the electronic constant was a median 7% above that of a method in VASP, and the static one 11%.", "electronic_dielectric_constant": 5.89, "static_dielectric_constant": 7.63, "mean_born_charges_e": {"B": 0.6, "H": -0.11, "N": -2.1}}, "notes_on_the_results": {"remarks": ["2 of the 6 melts ended with crystallites or stacked layers, and are left out.", "One melt gave no relaxation. The relaxation stalled."]}, "run_times": ["r²SCAN+rVV10 relaxation, perturbation theory with a field and Allen–Feldman sums in our DFT code (118 atoms): 480 s on 16 vCPUs (AMD EPYC)."]}